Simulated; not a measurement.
{"formula": "Zn", "space_group": "P6_3/mmc", "property": "the optical frequencies, with the atoms that move in each", "method": {"name": "lattice dynamics at Γ, starting from the crystal as relaxed in OFR2", "program": "VASP 6.6.1", "run_in": "OFR2", "as_run": ["VASP calculated the vibrations at Γ from displacements in OFR2, for the relaxed crystal."], "in_general": "The harmonic frequencies at the zone centre of the primitive cell are calculated in the ground state's own method and magnetic order, for a metal or an insulator. They leave out the longitudinal shift, anharmonicity and the rest of the zone, so they can't show that a crystal is stable. Against 15 or more crystals' measurements, r²SCAN's and HSE06's highest frequency was typically 2 or 3% off, more if soft. Our DFT code gives the force constants, or VASP the forces on displaced atoms, from which our own scripts take them. The scripts impose the crystal's symmetry and the acoustic sum rule, and find the modes."}, "notes": ["VASP calculated the vibrations at Γ from displacements in OFR2, for the relaxed crystal."], "values": {"lowest_optical_vibration_at_Γ_in_cm⁻¹": 77, "highest_vibration_at_Γ_without_the_longitudinal_shift_in_cm⁻¹": 130}, "structure": {"cell": {"a": 2.579, "c": 4.935}, "sites": [["Zn", "2c", "1/3", "2/3", 0.25]], "relaxed_in": "OFR2", "starting_structure": "a measured one from the Crystallography Open Database"}, "notes_on_the_results": {"notes": ["Optical vibrations at Γ in cm⁻¹: 77 (×2), 130.", "The root mean square of all the frequencies at Γ, with the three acoustic ones as zero, is 69 cm⁻¹."]}, "run_times": {"this_calculation": ["VASP, OFR2 forces in one displaced cell for Γ phonons, 2 runs (2 atoms, 8,125 k-points): 52 s to 2.5 min each on 16 vCPUs (Intel Xeon)."]}}